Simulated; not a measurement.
{"formula": "Cu2MoSe4", "space_group": "P-42m", "property": "point defect", "of": {"defect": "Se vacancy"}, "method": {"name": "DD-RSH-CAM supercell at one k-point, with the atoms held where r²SCAN+rVV10 left them after a search in PBEsol, and corrected for its size", "program": "VASP 6.6.1, with our DFT code for the band gap and the permittivities, and pydefect 0.10.1 for the correction", "known_error": "Seven anion vacancies' levels were 0.2 eV from measured ones on average."}, "notes": ["Charges from +2 to −2 were calculated, in a supercell of 56 atoms whose images lie 11.0 Å apart. There, at one mean-value k-point, away from Γ, VASP relaxed ten defect structures with PBEsol, and then, with r²SCAN+rVV10, the best at each charge that the defect held. A relaxation stops, often at its first step in the second functional, once it is predicted to gain under 4 meV more in the first or 8 meV in the second, and that gain is counted. One that runs out of steps may have up to 50 meV left. The size correction (after Kumagai and Oba) uses a static permittivity of 6.4 to 8.6 by axis.", "The remaining notes are on the crystal's structure and ground state.", "r²SCAN+rVV10 puts Cu's and Ag's filled d levels too high, so such a compound's gap is typically 0.6 to 1.1 eV too narrow, and can close."], "caution": "Some of these results are doubtful; see the notes after them.", "structure": {"cell": {"a": 5.497, "c": 5.48}, "sites": [["Cu", "2e", 0.5, 0, 0], ["Mo", "1a", 0, 0, 0], ["Se", "4n", 0.2441, 0.2441, 0.2566]], "relaxed_in": "r²SCAN+rVV10", "starting_structure": "a calculated one from the Alexandria database"}, "values": {"host_band_gap_eV": 1.62, "stable_charges": [1, 0], "transition_levels": [{"charges": "+1/0", "above_valence_band_eV": 0.3, "below_conduction_band_eV": 1.32}]}, "ground_state": {"method": "r²SCAN+rVV10", "program": "our DFT code", "energy_above_hull_meV_per_atom": 45, "magnetic_order": "none"}, "notes_on_the_results": {"notes": ["VASP then ran DD-RSH-CAM on three of the defect's structures and on the perfect cell, with the atoms held. Those are the states that were stable in r²SCAN or might become so, and the hybrid hasn't tested any other charge. The valence-band top is the perfect cell's highest level, moved by r²SCAN's step from its k-point to the true top, and the gap of 1.6 eV is DD-RSH-CAM's by our DFT code. DD-RSH-CAM's share of exact exchange falls from 100% at short range to 14% at long range, which is the inverse of the crystal's electronic permittivity, and is half way between at 0.4 Å. Where a band edge is made of d levels whose shell isn't full, DD-RSH-CAM's gap can be far too wide: by 1 to 3 eV in the monoxides from MnO to NiO (Liu et al., 2020, J. Phys.: Condens. Matter 32, 015502). In our tests it is 0.7 eV too wide in TiO₂, whose shell is empty, and in LiCoO₂, whose cobalt has no moment, it is 6.5 eV where HSE06 gives 4.2. In our tests DD-RSH-CAM gives Cu₂O its measured gap, but makes those of CuCl, CuBr and CuI 0.5 to 0.8 eV too wide.", "As the Fermi level rises through the gap, the defect's charge goes from +1 to 0. (+1/0) lies 0.30 eV above the valence-band top and 1.32 eV below the conduction-band bottom. No negative state was found to be stable in the gap (though the crossing (0/−1) lies only 0.24 eV inside the conduction band).", "Counting from the valence-band top, the study from r²SCAN+rVV10's energies, in HSE06's gap of 1.4 eV, has (+1/0) at 0.22 eV. That puts (+1/0) 1.13 eV below HSE06's conduction-band bottom.", "At a charge of +1, with one unpaired electron and 72% of the atoms' spin on one Mo, its nearest Mo (at first 2.36 Å away) moves about 0.05 Å outwards, and its 2 nearest Cu (at first 2.40 Å away) move about 0.35 Å outwards. At a charge of 0, its nearest Mo (at first 2.36 Å away) moves about 0.25 Å outwards, and its 2 nearest Cu (at first 2.40 Å away) move about 0.05 Å inwards.", "At a charge of +1, DD-RSH-CAM leaves a force of 1.0 eV/Å, net of any in the perfect cell, on an atom, so that state might gain up to some tenths of an eV by relaxing.", "The remaining notes are on the crystal's structure and ground state.", "Another structure of this formula, one built by analogy with a form of Cu₂WSe₄, in space group I-42m, lies 8 meV per atom below the crystal."]}, "run_times": {"this_property": ["Our DFT code, r²SCAN DFPT permittivity and Born charges with their ground state (7 atoms, 128 k-points, further k-points of its own for the field's response): 18 s on 16 vCPUs (AMD EPYC).", "Our DFT code, RPA@r²SCAN dielectric matrix at one q-point with its ground state (7 atoms, 2 k-points, 691 empty bands, 150 eV screening cutoff): 20 s on 16 vCPUs (Intel Xeon).", "Our DFT code, DD-RSH-CAM single point (7 atoms, 5×5×5 k-mesh): 68 s on 16 vCPUs (Intel Xeon).", "Our DFT code, DD-RSH-CAM's screened stand-in single point with band energies (7 atoms, 5×5×5 k-mesh, bands at 6 k-points): 2.1 min on 16 vCPUs (Intel Xeon).", "Our DFT code, r²SCAN single point, 2 runs (7 atoms): 7 s (54 k-points) and 14 s (250 k-points) on 4 vCPUs (AMD EPYC).", "Our DFT code, r²SCAN single point with band energies, 4 runs (7 atoms): from 11 s (108 k-points, bands at 4 k-points) to 22 s (128 k-points, bands at 99 k-points) on 4 vCPUs, summing to 61 s.", "Our DFT code, HSE06 single point with band energies (7 atoms, 5×5×5 k-mesh, bands at 6 k-points): 60 s on 16 vCPUs (AMD EPYC).", "Our DFT code, r²SCAN DFPT Γ-point phonons, permittivity and Born charges with their ground state (7 atoms, 128 k-points, further k-points of its own for the field's response): 34 s on 16 vCPUs (AMD EPYC).", "pydefect, finite-size charge corrections, 13 runs: 1 to 3 s each on 4 vCPUs, summing to 23 s.", "Its runs, timed or not, include those on the perfect crystal, and the semilocal search for the defect's structures."]}}